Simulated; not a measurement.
{"formula": "BaCaAgZn", "space_group": "Amm2", "property": "plasma frequency and Fermi velocity", "method": {"name": "r²SCAN", "program": "The DFT code and BoltzTraP2 26.3.1", "known_error": "In our tests on 28 metals, its plasma frequencies missed the measured ones by 13% in the median and were mostly too high, most of all in the magnets Fe and FeSn, at 1.7 and 2.6 times the measured."}, "notes": ["BoltzTraP2 interpolated the bands from 268 irreducible k-points. The sums over the Fermi surface are at 300 K, without spin–orbit coupling. The plasma frequency is Drude's, unscreened. All electrons are taken to have one mean free path λ, which isn't calculated. Correlations that make electrons heavier are left out.", "These are the figures of the magnetic order that is given, and can change much with that order."], "caution": "The crystal's structure or ground state is in some doubt; see the notes after the results.", "values": {"plasma_frequency_eV": 3.52, "rms_fermi_velocity_1e5_m_per_s": 4.65, "resistivity_times_mean_free_path_1e-16_ohm_m2": 20.0, "lowest_plasma_frequency_eV": 2.73, "highest_plasma_frequency_eV": 3.98, "resistivity_times_mean_free_path_along_best_axis_1e-16_ohm_m2": 16.9, "resistivity_times_mean_free_path_along_worst_axis_1e-16_ohm_m2": 30.8, "spin_polarisation_of_current_percent": -3}, "structure": {"cell": {"a": 4.562, "b": 4.506, "c": 12.415}, "sites": [["Ba", "2a", 0, 0, 0], ["Ca", "2b", 0.5, 0, 0.2802], ["Ag", "2a", 0, 0, 0.7174], ["Zn", "2b", 0.5, 0, 0.6032]], "relaxed_in": "r²SCAN", "starting_structure": "a calculated one from the Alexandria database"}, "ground_state": {"method": "r²SCAN", "program": "dft", "energy_above_hull_meV_per_atom": 49, "magnetic_order": "ferromagnetic", "kind_of_order_is_decided_in_this_method": false}, "notes_on_the_results": {"notes": ["The plasma frequency is 3.98 eV along a, 3.73 along b and 2.73 along c, with a root mean square of 3.52.", "The resistivity times λ is 16.9 × 10⁻¹⁶ Ω m² along a, 17.2 along b and 30.8 along c, with a harmonic mean of 20.0.", "The mean plasma frequency is 2.45 eV for the majority spin and 2.53 eV for the minority spin, which add in squares. In these sums the two spins have 0.35 and 0.35 states per eV and atom, with root-mean-square velocities of 4.57 and 4.73 × 10⁵ m/s. With one relaxation time, the current's spin polarisation is 3%, in favour of the minority spin.", "The remaining notes are on the crystal's structure and ground state.", "The magnetic order is undecided, since no order with opposed spins was tried. DFT often gives a metal weak moments that the real one lacks, so this one's may not be real."]}, "run_times": {"this_property": ["r²SCAN single point with band energies, 3 runs (4 atoms, 1,760 k-points, spin-polarised): from 57 s (bands at 320 k-points) to 60 s (bands at 112 k-points) on 16 vCPUs (AMD EPYC), summing to 2.9 min.", "BoltzTraP2, band interpolation and Boltzmann transport, 2 runs (4 atoms, 8 bands): 6 s (112 irreducible k-points) and 6 s (268 irreducible k-points) on 4 vCPUs (AMD EPYC).", "Together these used 48 vCPU-minutes."]}}